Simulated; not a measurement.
{"formula": "NaLi2Sc3S6", "space_group": "C2/m", "property": "orbital make-up of the electronic states", "method": {"name": "r²SCAN, with Löwdin's projections of the states", "program": "our DFT code", "known_error": "In our tests on 61 crystals, our DFT code and VASP agreed within 0.05 eV on a centre and 1 point on a share nine times in ten, but another choice of orbitals often changes a share by 10 to 60% of itself, and typically moves a centre by 0.1 eV, or by 0.3 for an early metal's d and 0.7 for a metal's p."}, "notes": ["Our DFT code projects the states on free atoms' orbitals, made orthogonal by Löwdin's method, and our own script averages over energy, so counts and shares are approximate.", "A shell's centre is the mean energy of the middle 80% of its filled states, over all its element's atoms, and its marks are the means around their 10% and 90% points. Its count includes its share of the bonds, so a formally empty shell has one too.", "Energies are from the valence-band top, and states are counted down to −17 eV. A shell may have gaps between its marks, so its centre is a mean and needn't be a level. Weight in a distant band can pull a mark far out, and the centre too.", "The shares of the highest filled and the lowest empty state are means over any states that are degenerate with them. Those within 0.3 eV can differ, since a flatter band nearby can outweigh that state.", "The rest of the states lies in shells that aren't named, such as most elements' outer s, or in no orbital, as between the atoms. Most metals' empty p shells aren't projected on, so their neighbours' counts and shares take in part of that weight.", "The d shell of Sc is wide enough to take in part of the neighbours' states, so its weight in the filled states can be too high.", "The remaining notes are on the crystal's structure and ground state.", "The gap in r²SCAN is typically 20 to 30% too narrow, by our tests."], "values": {"filled_shells": {"Sc 3d": {"electrons_per_atom": 1.6, "centre_eV": null, "lower_mark_eV": null, "upper_mark_eV": -1.3}, "S 3p": {"electrons_per_atom": 5.0, "centre_eV": -2.05, "lower_mark_eV": -3.5, "upper_mark_eV": -0.8}}, "shares_within_0.3_eV_of_the_valence_band_top_percent": {"S 3p": 96, "Sc 3d": 2, "the rest": 1}, "shares_within_0.3_eV_of_the_conduction_band_bottom_percent": {"Sc 3d": 83, "S 3p": 8, "the rest": 9}, "shares_of_the_highest_filled_state_percent": {"S 3p": 99, "the rest": 1}, "shares_of_the_lowest_empty_state_percent": {"Sc 3d": 84, "S 3p": 6, "the rest": 10}}, "structure": {"cell": {"a": 16.499, "b": 3.72, "c": 7.589, "beta": 104.89}, "sites": [["Na", "2a", 0, 0, 0], ["Li", "4i", 0.331, 0, 0.6627], ["Sc", "2c", 0, 0, 0.5], ["Sc", "4i", 0.3328, 0, 0.1683], ["S", "4i", 0.1637, 0, 0.5908], ["S", "4i", 0.1725, 0, 0.075], ["S", "4i", 0.4958, 0, 0.2655]], "relaxed_in": "r²SCAN", "starting_structure": "a calculated one from the Alexandria database"}, "ground_state": {"method": "r²SCAN", "program": "our DFT code", "energy_above_hull_meV_per_atom": 10, "magnetic_order": "none"}, "notes_on_the_results": {"notes": ["Part of Sc 3d lies far down, among the s bands, which pull its lower mark down to −9.0 eV, and can pull its centre too, which comes out at −2.64 eV, so neither is given as a value."]}, "run_times": {"this_property": ["Our DFT code, r²SCAN single point with density of states (12 atoms, 196 k-points, 1,800-point k-mesh for the density of states): 62 s on 16 vCPUs (Intel Xeon)."]}}